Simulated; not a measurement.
{"formula": "Sr2UPuO6", "space_group": "P2_1/c", "property": "Bader charges", "method": {"name": "r²SCAN+U (U = 1 eV on uranium and 1 eV on Pu), with Bader's analysis of the density", "program": "our DFT code", "known_error": "In our tests on over 100 crystals, our DFT code's and VASP's mean charges of an element differed by 0.01 e in the median, and by about 0.3 e at most, in perchlorates, where our DFT code's match a calculation with all the electrons."}, "notes": ["A Bader charge is not an oxidation state: in a salt it's usually smaller, and in an alloy it also counts how the atoms share the space.", "Our own script averages the atoms' charges, and gives any maximum of the density on a bond between two like atoms of a non-metal or metalloid to those atoms.", "The values leave out spin–orbit coupling.", "The remaining notes are on the crystal's structure and ground state.", "The ground state's moments on uranium and plutonium are the spins alone, without the orbital moments that spin–orbit coupling brings. The real moments on uranium and plutonium, and their order, may be quite different, or they may vanish.", "In our tests on UO₂, CeO₂ and CeF₃, the gap in r²SCAN+U was about 1 to 3 eV too narrow (against the measured gaps in Chen and Kaltsoyannis, J. Phys. Chem. C 126, 11426, 2022; Lukens et al., Chemical Science, 2023; and Itoh et al., Journal of Luminescence, 2009).", "With spin–orbit coupling a gap in r²SCAN+U is usually too narrow, so it needn't be nearer the real one than the gap without.", "r²SCAN+U can choose the wrong magnetic order, or give one to a crystal that really has none."], "structure": {"cell": {"a": 5.997, "b": 6.189, "c": 10.468, "beta": 124.68}, "sites": [["Sr", "4e", 0.268, 0.0475, 0.7537], ["U", "2a", 0, 0, 0], ["Pu", "2d", 0.5, 0, 0.5], ["O", "4e", 0.1266, 0.0513, 0.2372], ["O", "4e", 0.2589, 0.7152, 0.0668], ["O", "4e", 0.3417, 0.1912, 0.0517]], "relaxed_in": "r²SCAN+U (U = 1 eV on uranium and 1 eV on Pu)", "starting_structure": "a calculated one from the Alexandria database"}, "values": {"mean_charges_e": {"Sr": 1.61, "U": 2.76, "Pu": 2.09, "O": -1.34}, "mean_basin_volumes_Å3": {"Sr": 17.2, "U": 15.4, "Pu": 18.2, "O": 15.3}}, "ground_state": {"method": "r²SCAN+U", "program": "our DFT code", "energy_above_hull_meV_per_atom": 0, "magnetic_order": "ferromagnetic"}, "run_times": {"this_property": ["Our DFT code, r²SCAN+U single point with Bader charges (20 atoms, 160 k-points, spin-polarised): 2.2 min on 16 vCPUs (Intel Xeon)."]}}